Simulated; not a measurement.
{"formula": "C13H9ClFNO", "space_group": "Cc", "property": "band gap", "method": {"name": "HSE06, without phonons or spin–orbit coupling, but for the values that name the coupling", "program": "dft", "known_error": "In our tests on crystals of molecules or rare-gas atoms, HSE06's gap was 2 to 4.6 eV narrower than our G₀W₀'s and 3.8 narrower than one measured band gap, though 0.3 above one edge of absorption."}, "notes": ["HSE06's band edges were sought on its k-mesh, at points where the ground state's bands lie at or near their edges, and where its own levels pointed to a narrower gap. So a place that symmetry doesn't fix is usually taken from those bands, and is only rough.", "Coordinates of k are in the reciprocal axes of the conventional cell."], "structure": {"cell": {"a": 22.357, "b": 5.341, "c": 9.589, "beta": 107.05}, "sites": [["C", "4a", 0, 0.0091, 0], ["C", "4a", 0.0136, 0.2095, 0.0955], ["C", "4a", 0.1427, 0.2285, 0.8411], ["C", "4a", 0.1459, 0.4223, 0.9399], ["C", "4a", 0.1954, 0.0867, 0.8464], ["C", "4a", 0.2025, 0.4759, 0.0442], ["C", "4a", 0.2518, 0.1404, 0.9515], ["C", "4a", 0.2555, 0.3357, 0.0504], ["C", "4a", 0.3478, 0.0873, 0.5727], ["C", "4a", 0.3909, 0.4237, 0.448], ["C", "4a", 0.4018, 0.2217, 0.5445], ["C", "4a", 0.4396, 0.4374, 0.9259], ["C", "4a", 0.4637, 0.159, 0.6179], ["H", "4a", 0.0616, 0.2615, 0.1505], ["H", "4a", 0.0988, 0.1878, 0.7593], ["H", "4a", 0.1047, 0.468, 0.4352], ["H", "4a", 0.1934, 0.0654, 0.2701], ["H", "4a", 0.2056, 0.3709, 0.6201], ["H", "4a", 0.3, 0.3786, 0.1295], ["H", "4a", 0.315, 0.0179, 0.3543], ["H", "4a", 0.3431, 0.4775, 0.3919], ["H", "4a", 0.4303, 0.2759, 0.855], ["O", "4a", 0.343, 0.0689, 0.6971], ["N", "4a", 0.3056, 0.0011, 0.9518], ["Cl", "4a", 0.4799, 0.0902, 0.2383], ["F", "4a", 0.0482, 0.1225, 0.4802]], "relaxed_in": "r²SCAN+rVV10", "starting_structure": "a measured one from the Crystallography Open Database"}, "values": {"band_gap_eV": 4.61, "gap_type": "indirect", "valence_top_at": "zone-boundary point k = (0.5, 0.5, 0)", "conduction_bottom_at": "Γ", "least_direct_gap_eV": 4.7, "least_direct_gap_at": "near k = (0, 0.48, 0)", "band_gap_with_spin_orbit_eV": 4.61}, "ground_state": {"method": "r²SCAN+rVV10", "program": "dft", "energy_above_hull_meV_per_atom": 274, "band_gap_eV": 3.83, "magnetic_order": "none"}, "notes_on_the_results": {"notes": ["Spin–orbit coupling doesn't change the gap in r²SCAN on this structure, and so is taken not to change HSE06's.", "The remaining notes are on the crystal's structure and ground state.", "Its volume ends 6% smaller than in the measured structure from which it began. The calculation leaves out thermal and zero-point expansion."]}, "run_times": {"this_property": ["HSE06 single point with band energies (52 atoms, 10 k-points, bands at 6 k-points): 26 s on 16 vCPUs (AMD EPYC).", "r²SCAN single point, 2 runs (52 atoms): 14 s (20 k-points) and 33 s (80 k-points) on 16 vCPUs (Intel Xeon).", "r²SCAN single point with band energies, 2 runs (52 atoms, 20 k-points): 30 s (bands at 30 k-points) and 37 s (bands at 60 k-points) on 16 vCPUs (Intel Xeon).", "r²SCAN+SOC single point with band energies (52 atoms, 20 k-points, with a search for the band edges over many further k-points): 2.5 min on 16 vCPUs (Intel Xeon).", "Together these used 78 vCPU-minutes.", "Of these, the runs added for a study of the band edges with spin–orbit coupling (methods run: r²SCAN, r²SCAN+SOC) used 71 vCPU-minutes.", "A calculation may also rest on runs that weren't added for it."]}}